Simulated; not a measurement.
{"formula": "NiBi", "space_group": "P6_3/mmc", "property": "electric field gradients and quadrupole couplings", "method": {"name": "r²SCAN", "program": "our DFT code", "known_error": "In our tests on 74 crystals, 83 quadrupole couplings of various elements lay typically 10% from the measured ones, and within 25% four times in five, though small ones can be far off."}, "notes": ["The gradients are for atoms at rest. Vzz is the tensor's principal value of largest size. A coupling is the size of eQVzz/h, for the isotope's tabulated quadrupole moment Q (Stone, IAEA, INDC(NDS)-0833, 2021, and for Bi arXiv:2503.19488). The gradients are calculated with harder PAW data than usual, which can change the gradients at elements other than Bi by about a tenth.", "Spin–orbit coupling is left out, which can move the gradients at and beside Bi. In our tests it moved some heavy elements' by next to nothing, and Bi's in Bi₂Se₃ by over half.", "The gradient at Ni is less sure than the known error says. In our repeats of gradients over 0.3 × 10²¹ V/m² that passed our other checks, our DFT code's and VASP's sizes differed by over a quarter at 17 of 48 sites of Ni and 12 of 44 of Ir, against 4% of all others."], "caution": "Some of these results are doubtful; see the notes after them.", "values": {"sites": {"Ni": {"Vzz_1e21_V_per_m2": -2.45, "asymmetry": 0.0, "isotope": "61Ni", "quadrupole_coupling_size_MHz": 9.58, "highest_NQR_line_MHz": 4.79}, "Bi": {"Vzz_1e21_V_per_m2": 15.7, "asymmetry": 0.0, "Vzz_axis": "along c", "isotope": "209Bi", "quadrupole_coupling_size_MHz": 161, "highest_NQR_line_MHz": 26.8}}}, "structure": {"cell": {"a": 4.116, "c": 5.242}, "sites": [["Ni", "2a", 0, 0, 0], ["Bi", "2c", "1/3", "2/3", 0.25]], "relaxed_in": "r²SCAN", "starting_structure": "a calculated one from the Materials Project"}, "ground_state": {"method": "r²SCAN", "program": "our DFT code", "energy_above_hull_meV_per_atom": 24, "magnetic_order": "none"}, "notes_on_the_results": {"notes": ["By Löwdin's projections, Bi's p orbital along the axis of Vzz holds 1.07 electrons, and the two across it 1.15 each on average. These counts move charge from anions to cations, so they compare only between sites with like neighbours, and to about 0.03 electron. So small an imbalance says little about the gradient.", "At Ni, a coarser mesh of k-points may change the gradient by up to a quarter, or by 0.04 × 10²¹ V/m² where it is small."]}, "run_times": {"this_property": ["Our DFT code, r²SCAN single point with electric field gradients (4 atoms, 15,309 k-points, 800 eV cutoff): 18 s on 16 vCPUs (AMD EPYC).", "Our DFT code, r²SCAN single point with electric field gradients (4 atoms, 6,400 k-points, 800 eV cutoff): 31 s on 4 vCPUs (AMD EPYC).", "Our DFT code, r²SCAN single point (4 atoms, 3,328 k-points): 21 s on 4 vCPUs (Intel Xeon).", "Together these used 8.3 vCPU-minutes."]}}